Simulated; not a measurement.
{"formula": "NaBrO3", "space_group": "P2_13", "property": "sound speeds, the Debye temperature, and rough estimates of the thermal conductivity", "method": {"name": "Christoffel's equation for sound, starting from the crystal as relaxed in BEEF-vdW", "program": "VASP 6.6.1", "run_in": "BEEF-vdW", "by_quantity": ["Debye temperature, longitudinal speed of sound, transverse speed of sound: BEEF-vdW, from the elastic constants"], "in_general": "The elastic constants, from strained cells in the ground state's own method, give the speeds and the Debye temperature. Cahill's model gives the conductivity of a glass, and Slack's formula a rough one for the crystal, with no scattering calculated and the anharmonicity guessed from Poisson's ratio. In our test on 51 measured crystals, with r²SCAN's elastic constants, Slack's was typically off by a factor of 2.6, either way. The ground state's own program gives the stresses. Our own scripts fit the elastic constants to them, and apply the published formulas."}, "structure": {"cell": {"a": 6.862}, "sites": [["Na", "4a", 0.0755, 0.0755, 0.0755], ["Br", "4a", 0.4081, 0.4081, 0.4081], ["O", "12b", 0.0036, 0.2108, 0.3987]], "relaxed_in": "BEEF-vdW", "starting_structure": "a measured one from the Crystallography Open Database"}, "values": {"longitudinal_sound_speed_of_a_polycrystal_in_km/s": 3.77, "shear_sound_speed_of_a_polycrystal_in_km/s": 2.2, "Debye_mean_of_the_sound_speeds_in_km/s": 2.44, "highest_sound_speed_in_any_direction_in_km/s": 3.8, "lowest_sound_speed_in_any_direction_in_km/s": 2.17, "acoustic_impedance_of_a_polycrystal_in_MRayl": 11.7, "Debye_temperature_from_the_elastic_constants_in_K": 287, "least_lattice_thermal_conductivity_at_300_K_by_Cahill's_model_in_W/(m_K)": 0.67, "lattice_thermal_conductivity_at_300_K_by_Slack's_formula_in_W/(m_K)": 1.2}, "notes_on_the_results": {"notes": ["Sound, from the elastic constants by VASP's BEEF-vdW: in a polycrystal 3.77 km/s lengthwise and 2.20 in shear, from a bulk modulus of 24.1 GPa, a shear modulus of 15.0 GPa and a density of 3.10 g/cm³. Its acoustic impedance is 11.7 MRayl.", "The three waves' speeds in km/s are 3.80, 2.17 and 2.17 along a. Over all directions they range from 2.17 to 3.80.", "Debye temperature: 287 K, from a mean speed of 2.44 km/s, which is over the single crystal's directions and weights the slowest waves most.", "Cahill's model gives 0.67 W/(m K) at 300 K for the conductivity that its lattice would have as a glass, which is roughly the least that it could have.", "Slack's formula gives 1.2 W/(m K) at 300 K, for 20 atoms in the primitive cell and a Grüneisen parameter of 1.46, which is only guessed from Poisson's ratio, 0.24. No scattering of phonons was calculated."]}, "run_times": {"this_calculation": ["The learned potential PET-OMat, finite-difference Hessian to precondition DFT's relaxation, 3 runs (20 atoms): 11 to 14 s each on 4 vCPUs (AMD EPYC), summing to 39 s.", "VASP, BEEF-vdW relaxation in a fixed cell for the elastic constants, 3 runs (20 atoms, 54 k-points): from 2.2 min (3 steps) to 6.6 min (5 steps) on 32 vCPUs (AMD EPYC), summing to 15 min.", "Together these used 8.0 vCPU-hours."]}}